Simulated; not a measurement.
{"material": "amorphous SiO₂/largely crystalline HfO₂ with an oxide layer of 50% Ge and 50% Zr", "family": "dipole layers between amorphous silica and largely crystalline hafnia", "design": {"dopant": "Ge", "codopant": "Zr", "share": 50}, "added_cations_1e14_per_cm2": {"Ge": 3.63, "Zr": 3.63}, "method": "Learned potentials made this structure. NEP89 quenched the two films, and PET-MAD relaxed them, and then, with every mass set to 25 u, melted the middle of the stack at 5000 K, held it at 3200 K for 4.5 ps, cooled it to 1400 K in 9 ps and then to 100 K, and relaxed it. r²SCAN at 500 eV (PAW, Γ point, dipole correction) then relaxed it for up to 12 steps, towards 0.12 eV/Å. Atoms tagged 0 stayed where the potentials put them, and those tagged 2 moved as one body. The undoped stacks' and crystalline oxides' values were calculated beforehand in the DFT code, with the same PAW files. A threshold shift is the vacuum step of a blank, which is the same stack with a layer of HfO₂, less this stack's.", "check_against_measurements": "This method missed its check: for six elements, differences between mean shifts were 0.32 V off, where 0.25 was allowed and predicting no change gives 0.44. That supports a large change's direction, and not its size. The other quantities are unchecked. No measured shift was compared for Ge. No measured shift was compared for Zr.", "limits": "There is no silicon channel, gate metal or fixed charge, and the layer was put at the interface by hand. The potentials have no explicit long-range electrostatics. PET-MAD's energies favour large dipoles more than r²SCAN's do, so it probably exaggerates differences between layers. The slab's free faces can set its gap. The melt's height is fixed by an assumed volume for each oxide, which the added thickness mostly repeats.", "note": "This is one small glass. Its step scatters from glass to glass by 0.6 to 1.2 V, depending on the layer, so only the mean of many is a prediction. A state's shares are as the DFT code divides it among the atoms, and another division would give other shares.", "zero_of_the_shifts": "The blank only adds HfO₂ to HfO₂, which should shift nothing, yet its vacuum step lies 0.26 ± 0.05 V from that of the stack with no layer, for an unknown cause. So the zero of these shifts is unsure by about that much, and those from the blank were mostly more negative than the measured ones. This layer's mean shift is negative from the blank and positive from the stack with no layer, so the calculation doesn't show which way it moves a threshold.", "threshold_shift_of_all_cells_V": {"mean": -0.046, "standard_error": 0.062, "cells": 127, "mean_from_the_stack_with_no_layer": 0.218}, "r2SCAN": {"vacuum_step_hafnia_less_silica_eV": -2.435, "slab_gap_eV": 3.83, "highest_filled_state_shares": {"O": 0.95, "Si": 0.02, "Hf": 0.01, "Zr": 0.02, "Ge": 0.0}, "lowest_empty_state_shares": {"O": 0.43, "Si": 0.0, "Hf": 0.36, "Zr": 0.1, "Ge": 0.11}, "threshold_shift_V": 0.658, "largest_force_left_eV_per_angstrom": 0.091, "dopants": {"Ge": {"effective_coordination_number": 4.34, "oxygen_bond_angstrom": 1.796, "share_of_its_oxygens_on_Si": 0.0, "share_of_its_oxygens_on_Hf": 0.94}, "Zr": {"effective_coordination_number": 4.95, "oxygen_bond_angstrom": 2.07, "share_of_its_oxygens_on_Si": 0.3, "share_of_its_oxygens_on_Hf": 0.7}}, "Si_O_Si_bridges": 43, "oxygens_on_one_Si": 10, "O_O_bonds": 0}, "structure_from_the_learned_potentials": {"cell_angstrom": [10.5, 10.5, 30.0], "elements": "O O Si O Si Si Si O O O O Si O O O O O O O Si O Si O Si O Si Si O O Si O Si O O O O O Si O O Si O Si Si O O Si O O O O Si Si O O O Si O Si O O O O O O O O Si O Si Si O O O O O Hf O O Hf Hf Hf O O Hf O O O O O Hf O O Hf Hf Hf Hf O O O O O Hf O Hf O O O Hf O O O O O O O Hf Hf Hf Hf Hf O Hf Hf O O O O O O Hf O O Hf O O O Hf O O Hf O O O O Zr O O O Zr O Ge O O O Ge O Ge O O O Zr O O Zr O Ge O", "tags": "101011100100100101101010100100100100001110111010000001001110011101100010112121111111211222211212121111211221211222221111112121111111211112211111111111111111111111111111", "positions_angstrom": [[3.601, 1.416, 10.208], [4.858, 1.587, 7.813], [4.972, 6.878, 9.735], [4.294, 5.002, 6.892], [8.322, 0.749, 11.066], [1.177, 1.037, 15.209], [9.082, 1.46, 13.908], [9.667, 4.363, 6.296], [8.791, 8.791, 8.439], [8.75, 0.58, 12.596], [9.619, 6.216, 7.959], [8.195, 3.984, 6.917], [4.424, 5.855, 10.859], [8.882, 0.385, 5.345], [7.023, 5.058, 6.561], [8.745, 4.819, 10.697], [2.601, 3.229, 6.08], [1.891, 10.104, 14.743], [8.087, 2.292, 10.765], [2.325, 1.642, 6.181], [7.872, 7.035, 11.699], [7.65, 1.052, 6.19], [0.776, 8.69, 12.7], [9.894, 7.629, 8.696], [6.474, 8.655, 13.004], [5.708, 5.776, 7.148], [1.197, 8.036, 6.42], [10.2, 6.191, 12.537], [0.794, 8.129, 8.017], [0.125, 5.529, 6.866], [5.523, 8.199, 10.514], [8.999, 10.402, 8.445], [2.305, 1.253, 7.784], [0.816, 7.053, 14.754], [0.942, 1.291, 5.438], [7.701, 0.554, 7.742], [5.988, 5.991, 8.736], [3.509, 1.893, 8.691], [2.322, 0.328, 12.22], [3.361, 8.67, 13.471], [10.458, 7.498, 13.472], [0.524, 9.231, 5.567], [5.985, 9.321, 11.581], [2.05, 9.543, 13.154], [8.036, 3.107, 16.245], [8.339, 3.732, 8.514], [7.598, 7.489, 13.242], [3.242, 3.494, 8.7], [4.696, 9.592, 7.257], [5.389, 7.23, 6.487], [7.774, 2.646, 6.138], [4.857, 0.524, 6.555], [4.173, 8.086, 7.164], [6.147, 3.718, 10.039], [3.883, 7.493, 8.658], [3.593, 0.827, 5.572], [7.777, 3.683, 10.031], [9.844, 8.126, 17.022], [9.205, 6.243, 11.242], [1.544, 5.079, 7.526], [6.196, 0.616, 5.657], [7.095, 10.224, 10.829], [0.202, 1.387, 13.998], [10.01, 7.228, 10.238], [0.556, 6.672, 5.799], [9.404, 0.315, 9.945], [8.994, 8.131, 13.848], [10.387, 0.167, 5.925], [2.803, 8.039, 6.304], [2.924, 4.26, 7.295], [3.72, 1.033, 11.774], [10.269, 0.291, 7.535], [5.046, 2.774, 21.411], [8.502, 0.873, 21.834], [6.096, 4.534, 22.832], [10.001, 6.324, 19.277], [1.821, 6.28, 23.808], [5.027, 6.308, 21.375], [7.286, 6.196, 14.14], [1.398, 6.317, 20.214], [7.232, 4.157, 14.387], [9.234, 10.075, 16.858], [4.584, 6.418, 18.037], [8.488, 8.085, 21.757], [9.506, 1.032, 23.586], [6.752, 4.108, 12.485], [0.459, 1.172, 20.375], [6.095, 1.033, 22.839], [8.292, 2.781, 23.933], [3.151, 8.032, 23.77], [6.984, 6.286, 22.213], [7.582, 6.124, 20.231], [6.052, 2.417, 14.793], [1.822, 9.777, 23.812], [4.076, 8.039, 21.937], [6.985, 2.783, 22.214], [1.654, 2.818, 20.056], [8.29, 6.276, 23.929], [4.637, 9.12, 18.15], [10.03, 3.019, 18.724], [0.513, 8.167, 20.524], [3.004, 7.983, 19.963], [9.508, 4.532, 23.573], [8.403, 0.659, 15.192], [3.862, 4.343, 18.144], [3.147, 1.03, 23.759], [0.07, 2.774, 22.87], [4.717, 2.664, 17.009], [6.985, 9.784, 22.217], [8.458, 4.588, 21.932], [2.555, 6.326, 21.956], [8.29, 9.778, 23.939], [0.069, 6.279, 22.873], [0.069, 9.778, 22.882], [6.094, 8.034, 22.84], [0.782, 4.527, 24.646], [4.11, 4.53, 21.91], [4.101, 1.022, 21.933], [3.737, 0.914, 17.998], [9.06, 4.554, 20.004], [6.574, 5.873, 18.311], [0.524, 4.458, 20.648], [9.507, 8.032, 23.582], [8.996, 8.031, 19.752], [3.149, 4.534, 23.758], [8.337, 1.159, 17.886], [3.152, 1.033, 20.087], [2.539, 9.757, 21.913], [9.802, 9.813, 19.001], [2.603, 8.002, 16.673], [3.775, 9.044, 15.379], [5.035, 9.759, 21.378], [0.781, 1.032, 24.655], [8.951, 1.144, 19.777], [7.872, 2.814, 20.325], [5.006, 7.516, 15.358], [3.033, 4.564, 20.064], [1.82, 2.779, 23.806], [0.78, 8.026, 24.654], [7.408, 9.912, 20.028], [1.494, 9.906, 20.026], [2.55, 2.71, 18.272], [6.27, 5.183, 16.309], [2.565, 2.778, 21.931], [2.324, 2.142, 15.337], [4.105, 2.949, 15.019], [4.44, 0.328, 16.008], [8.269, 4.824, 18.124], [2.024, 6.262, 18.29], [5.078, 4.128, 11.642], [10.47, 4.819, 16.493], [9.335, 3.731, 17.208], [5.594, 4.335, 19.034], [7.194, 7.891, 18.529], [4.808, 4.723, 13.999], [6.379, 9.547, 18.474], [3.517, 4.834, 16.106], [4.877, 5.822, 15.42], [4.021, 2.429, 12.6], [8.73, 3.016, 13.789], [2.198, 10.096, 18.223], [0.666, 6.72, 16.68], [4.86, 10.424, 11.985], [7.086, 9.822, 16.832], [6.68, 1.434, 16.541], [0.328, 0.717, 16.526], [3.441, 7.731, 18.245], [5.74, 0.805, 18.445]]}, "structure_after_r2SCAN": {"cell_angstrom": [10.5, 10.5, 30.0], "elements": "O O Si O Si Si Si O O O O Si O O O O O O O Si O Si O Si O Si Si O O Si O Si O O O O O Si O O Si O Si Si O O Si O O O O Si Si O O O Si O Si O O O O O O O O Si O Si Si O O O O O Hf O O Hf Hf Hf O O Hf O O O O O Hf O O Hf Hf Hf Hf O O O O O Hf O Hf O O O Hf O O O O O O O Hf Hf Hf Hf Hf O Hf Hf O O O O O O Hf O O Hf O O O Hf O O Hf O O O O Zr O O O Zr O Ge O O O Ge O Ge O O O Zr O O Zr O Ge O", "tags": "101011100100100101101010100100100100001110111010000001001110011101100010112121111111211222211212121111211221211222221111112121111111211112211111111111111111111111111111", "positions_angstrom": [[3.602, 1.439, 10.217], [4.858, 1.587, 7.813], [4.968, 6.877, 9.73], [4.294, 5.002, 6.892], [8.286, 0.756, 11.077], [1.051, 1.063, 15.233], [8.951, 1.497, 13.952], [9.667, 4.363, 6.296], [8.791, 8.791, 8.439], [8.656, 0.613, 12.631], [9.619, 6.216, 7.959], [8.195, 3.984, 6.917], [4.395, 5.855, 10.844], [8.882, 0.385, 5.345], [7.023, 5.058, 6.561], [8.711, 4.82, 10.718], [2.601, 3.229, 6.08], [1.783, 10.151, 14.736], [8.056, 2.302, 10.78], [2.325, 1.642, 6.181], [7.845, 7.013, 11.746], [7.65, 1.052, 6.19], [0.733, 8.711, 12.693], [9.894, 7.629, 8.696], [6.446, 8.672, 13.013], [5.708, 5.776, 7.148], [1.197, 8.036, 6.42], [10.19, 6.203, 12.542], [0.794, 8.129, 8.017], [0.125, 5.529, 6.866], [5.517, 8.188, 10.528], [8.999, 10.402, 8.445], [2.305, 1.253, 7.784], [0.787, 7.088, 14.763], [0.942, 1.291, 5.438], [7.701, 0.554, 7.742], [5.988, 5.991, 8.736], [3.509, 1.893, 8.691], [2.279, 0.354, 12.218], [3.3, 8.716, 13.517], [10.43, 7.516, 13.472], [0.524, 9.231, 5.567], [5.954, 9.327, 11.587], [1.994, 9.576, 13.156], [7.876, 3.196, 16.34], [8.339, 3.732, 8.514], [7.562, 7.506, 13.272], [3.242, 3.494, 8.7], [4.696, 9.592, 7.257], [5.389, 7.23, 6.487], [7.774, 2.646, 6.138], [4.857, 0.524, 6.555], [4.173, 8.086, 7.164], [6.132, 3.728, 10.043], [3.883, 7.493, 8.658], [3.593, 0.827, 5.572], [7.765, 3.686, 10.024], [9.728, 8.187, 17.054], [9.18, 6.245, 11.255], [1.544, 5.079, 7.526], [6.196, 0.616, 5.657], [7.063, 10.229, 10.836], [0.071, 1.454, 14.045], [9.973, 7.229, 10.244], [0.556, 6.672, 5.799], [9.375, 0.323, 9.958], [8.967, 8.137, 13.864], [10.387, 0.167, 5.925], [2.803, 8.039, 6.304], [2.924, 4.26, 7.295], [3.688, 1.044, 11.783], [10.269, 0.291, 7.535], [4.855, 2.867, 21.515], [8.316, 0.955, 21.935], [5.899, 4.625, 22.934], [9.806, 6.415, 19.455], [1.624, 6.371, 23.911], [4.831, 6.399, 21.489], [7.216, 6.252, 14.216], [1.218, 6.404, 20.304], [7.086, 4.214, 14.428], [9.094, 10.134, 16.931], [4.404, 6.514, 18.168], [8.292, 8.176, 21.866], [9.309, 1.122, 23.689], [6.641, 4.179, 12.528], [0.278, 1.26, 20.461], [5.897, 1.124, 22.941], [8.095, 2.872, 24.035], [2.954, 8.123, 23.872], [6.787, 6.377, 22.316], [7.37, 6.2, 20.338], [5.906, 2.485, 14.875], [1.624, 9.868, 23.914], [3.882, 8.13, 22.044], [6.788, 2.873, 22.316], [1.479, 2.909, 20.148], [8.093, 6.367, 24.031], [4.477, 9.228, 18.272], [9.856, 3.129, 18.821], [0.342, 8.266, 20.645], [2.833, 8.071, 20.065], [9.311, 4.623, 23.676], [8.272, 0.716, 15.252], [3.702, 4.425, 18.218], [2.95, 1.12, 23.862], [-0.128, 2.864, 22.972], [4.538, 2.739, 17.078], [6.787, 9.874, 22.319], [8.262, 4.675, 22.036], [2.359, 6.415, 22.06], [8.093, 9.868, 24.042], [-0.128, 6.37, 22.975], [-0.129, 9.868, 22.984], [5.897, 8.124, 22.943], [0.584, 4.618, 24.749], [3.91, 4.623, 22.009], [3.906, 1.115, 22.038], [3.59, 0.995, 18.088], [8.879, 4.64, 20.108], [6.396, 5.968, 18.387], [0.346, 4.535, 20.762], [9.309, 8.123, 23.684], [8.825, 8.123, 19.879], [2.952, 4.624, 23.861], [8.219, 1.243, 17.956], [2.982, 1.115, 20.181], [2.35, 9.855, 22.022], [9.626, 9.876, 19.085], [2.466, 8.102, 16.74], [3.656, 9.114, 15.433], [4.845, 9.85, 21.487], [0.584, 1.123, 24.758], [8.77, 1.226, 19.863], [7.691, 2.886, 20.433], [4.87, 7.58, 15.468], [2.852, 4.66, 20.148], [1.623, 2.87, 23.909], [0.583, 8.117, 24.756], [7.223, 10.011, 20.13], [1.328, 9.998, 20.119], [2.389, 2.791, 18.372], [6.106, 5.269, 16.399], [2.374, 2.862, 22.034], [2.192, 2.172, 15.402], [3.964, 3.009, 15.094], [4.293, 0.391, 16.09], [8.112, 4.94, 18.221], [1.821, 6.387, 18.377], [5.01, 4.113, 11.603], [10.298, 4.925, 16.573], [9.166, 3.841, 17.3], [5.428, 4.413, 19.1], [7.043, 7.983, 18.63], [4.7, 4.768, 14.079], [6.226, 9.635, 18.559], [3.361, 4.924, 16.182], [4.731, 5.883, 15.477], [3.975, 2.429, 12.624], [8.568, 3.044, 13.857], [2.048, 10.161, 18.327], [0.557, 6.809, 16.692], [4.82, 10.423, 11.988], [6.951, 9.9, 16.922], [6.55, 1.506, 16.611], [0.216, 0.695, 16.547], [3.269, 7.846, 18.335], [5.601, 0.906, 18.507]]}, "run_times": ["melt and quench of 2 cells with the learned potential PET-MAD, 64 runs (168 atoms): 2,109 to 6,136 s each on 4 vCPUs (AMD EPYC, Intel Xeon).", "r²SCAN relaxation, 128 runs (168 atoms): 109 to 1,569 s each on 16 vCPUs (AMD EPYC, Intel Xeon).", "HSE06 single point, 4 runs (168 atoms): 424 to 1,477 s each on 16 vCPUs (AMD EPYC, Intel Xeon)."]}